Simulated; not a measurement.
{"formula": "TiCl2", "space_group": "P-3m1", "property": "relaxed structure and ground state", "method": {"name": "rev-vdW-DF2", "program": "VASP 6.6.1", "in_general": "The crystal is relaxed with density functional theory in VASP, a plane-wave PAW code, using rev-vdW-DF2, a nonlocal van der Waals functional, with spin. DFT starts from a learned potential's guess (PET-MAD or PET-OMat) where that lies near the starting structure, and from the starting structure too where the guess goes far. A few collinear magnetic orders are tried wherever a moment survives, and the relaxation keeps the starting symmetry unless such an order lowers it. All this is at 0 K, for perfectly ordered crystals, without zero-point energy, spin–orbit coupling or a Hubbard U. VASP gives the energies, forces and stresses, and our own optimiser moves the atoms and the cell, with the stress corrected for the finite cutoff."}, "values": {"volume_Å3_per_atom": 19.23, "density_g_per_cm3": 3.42, "formation_energy_eV_per_atom": -1.625, "band_gap_eV": 0.0, "magnetic_order": "none"}, "structure": {"cell": {"a": 3.258, "c": 6.276}, "sites": [["Ti", "1a", 0, 0, 0], ["Cl", "2d", "1/3", "2/3", 0.2545]], "relaxed_in": "rev-vdW-DF2", "starting_structure": "a calculated one from the Materials Project", "before_relaxation": {"space_group": "P-3m1", "cell": {"a": 3.527, "c": 6.824}, "sites": [["Ti", "1a", 0, 0, 0], ["Cl", "2d", "1/3", "2/3", 0.2195]]}}, "measured": ["Measured at an unlisted temperature: a = 3.561 Å and c = 5.875 Å (Wyckoff, Crystal Structures, volume 1, 1963; COD 9009121). The relaxed volume is 10.6% smaller. Only the cell is compared, since that entry's coordinates are uncertain."], "notes_on_the_results": {"notes": ["Relaxed TiCl₂: space group P-3m1, 3 atoms in the primitive cell, 19.23 Å³ per atom, 3.42 g/cm³", "Neighbours: Ti has 6 Cl at 2.47 Å and 6 Ti at 3.26 Å [TiCl₆ octahedron, angles 83 to 97°]. Cl has 3 Ti at 2.47 Å.", "The strongest bonds, judged by their lengths, form layers, and the shortest contact between those is Cl–Cl at 3.61 Å.", "DFT ends in this structure both from the starting structure and from a learned potential's guess.", "Formation energy: −1.625 eV per atom, from ω-Ti (space group P6/mmm; rev-vdW-DF2 puts this form 11 meV per atom lower than hcp Ti) and Cl₂ molecules.", "Magnetism: no moments.", "No state is clearly lower than this one, of those found from five collinear starts. On the structure relaxed from parallel spins, rougher runs with fewer k-points give the states these energies in meV per Ti, by the share of Ti–Ti pairs that are opposed: no moments, 0; 2/3 at 3.25 Å and none at 6.29 Å (0.4 μB on Ti), +0.4.", "Band gap (rev-vdW-DF2): none, so it is a metal. The density of states at the Fermi level, averaged over about 0.1 eV, is 0.77 per eV per atom."]}, "run_times": {"this_calculation": ["VASP, rev-vdW-DF2 single point, 8 runs (light settings): from 10 s (3 atoms, 288 k-points) to 1.9 min (6 atoms, 144 k-points, spin-polarised) on 16 vCPUs, summing to 5.6 min.", "The learned potential PET-OMat, finite-difference Hessian to precondition DFT's relaxation, 8 runs: from 5 s to 9 s (both of those: 3 atoms) on 4 vCPUs, summing to 56 s.", "VASP, rev-vdW-DF2 relaxation, 8 runs: from 50 s (3 atoms, 196 k-points, spin-polarised, 3 steps) to 19 min (6 atoms, 1,152 k-points, spin-polarised, 4 steps) on 16 vCPUs, summing to 57 min.", "VASP, rev-vdW-DF2 single point with band energies (3 atoms, 972 k-points, bands at 257 k-points): 40 s on 16 vCPUs (AMD EPYC).", "Together these used 17 vCPU-hours."]}}